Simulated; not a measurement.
{"property": "adsorption energy beyond DFT", "adsorbate": "HfCl4", "adsorbate_name": "hafnium tetrachloride", "adsorbate_formula": "Cl4Hf", "surface": "bare Pd(111)", "series": ["Adsorption of compounds of Hf on bare Pd(111), changing the ligands", "Adsorption of the compounds MCl4 on bare Pd(111), changing the central atom M", "Adsorption of HfCl4 on the close-packed faces of bare metals, changing the metal"], "definition": "The energy of the slab with one adsorbate, less those of the relaxed clean slab and the free adsorbate, so that a negative one means binding. It has no zero-point, thermal or spin–orbit term.", "slab": "The slab was cut from the bulk crystal, with 4 atomic layers. The lowest 2 are held at the bulk's places. Its cell has 64 Pd, and one adsorbate on one side, which is 0.95 per nm².", "structures": "A value beyond DFT is from single points on r²SCAN+rVV10's lattice and structures, and not at its own minimum. The structure with the adsorbate is the lowest found in which it stays whole, from poses that learned potentials proposed. Its Hf is bonded to 3 Pd of the surface; 3 of its Cl are each bonded to 1 Pd of the surface.", "methods": {"RPA": "Exact exchange and the RPA's correlation on PBEsol's orbitals, with PAW, cutoffs of 570 eV for the orbitals and 200 eV for the response, and the DFT code's own corrections for that cutoff and for the mesh. It takes the whole slab, without spin, in a cell 24 Å high, with a shifted 2×2 mesh, and the free adsorbate in a box. The slab has Fermi–Dirac smearing of 0.1 eV.", "the functionals": "Plane-wave PAW DFT, with a dipole correction and Gaussian smearing of 0.2 eV, extrapolated to none. r²SCAN+rVV10 relaxed the slabs at a cutoff of 570 eV with a shifted 2×2 mesh, and their energies are single points with a shifted 3×3 mesh. rev-vdW-DF2 and vdW-DF2 each relaxed the lowest structure and its references again, with no search of its own (so a looser form may be lower in it) and with the slab scaled to its own lattice, at 510 eV (570 for vdW-DF2). The free adsorbate is in a box, at Γ with 0.01 eV of smearing. The DFT code's cutoffs are the middle of a smooth edge, and its single points have its search for lower electronic states. The slab's runs have no spin, though r²SCAN+rVV10 would lower the clean one's free energy at this smearing by 0.43 eV by making it magnetic, which is probably an artefact."}, "known_errors": {"beyond DFT": "This sort of face and adsorbate is unchecked against measurements. Against 16 measured energies of NH₃ and small organic molecules on Cu, Ag, Au and Pt, RPA erred by 0.12 eV (18%) on average, and missed our marks for changes between like cases; r²SCAN+rVV10 erred by 0.22 eV (31%) in the same cases. In tests of convergence alone, a finer mesh or a higher response cutoff moved the RPA by 0.01 eV (1%) on average.", "the functionals": "Against 16 measured energies of NH₃ and small organic molecules on Cu, Ag, Au and Pt, r²SCAN+rVV10 failed our check. It missed them by 0.22 eV on average (31% of their mean), always binding too strongly, and changes between like cases by 0.22 eV (42%). The other methods' errors in the energies were 11% in rev-vdW-DF2, 34% in vdW-DF2 and 55% in RPBE (4 cases). None of those adsorbates had Cl or Hf. Against the RPA on its own structures, on Cu, Ru, Mo and TiN, r²SCAN+rVV10 bound molecules more strongly by 0.42 eV on average (44%, in 38 cases), and atoms and radicals by 0.45 eV (12%, in 17). rev-vdW-DF2 did so by 21% and 13%. In 70 random cases, two searches that were at least as thorough as this one differed by over 0.05 eV in five (by up to 1.2 eV, or about 50%), and in a sixth only one of them found a minimum with the molecule whole. So a lower structure is missed in a few per cent or more. In 25 cases, 1.3 to 2 times the area moved the energy by 0.02 eV on average (1%), and 0.19 at most. On ten metallic faces two more held layers moved CO's and O's energies by 0.06 eV on average (2%), and by 0.13 at most."}, "adsorption_energy_eV": {"RPA": -1.77, "r²SCAN+rVV10": -2.24, "rev-vdW-DF2": -1.78, "vdW-DF2": -0.82}, "agreement": "All the methods agree on the sign.", "structure": {"about": "In Å, from the slab's nearest atom, with z along the outward normal.", "cell_ang": [[11.004, 0.0, 0.0], [-5.502, 9.529, 0.0], [0.0, 0.0, 28.0]], "adsorbate": ["Hf -2.74 1.58 2.20", "Cl -4.89 0.38 2.32", "Cl -0.60 0.35 2.32", "Cl -2.78 4.04 2.33", "Cl -2.73 1.57 4.56"], "nearest_atoms_of_the_slab": ["Pd 0.00 0.00 0.00", "Pd -5.48 0.00 0.00", "Pd -2.74 4.75 0.00", "Pd -2.74 -0.01 -0.07", "Pd -1.36 2.38 -0.07", "Pd -4.11 2.38 -0.07", "Pd -6.87 2.39 -0.09", "Pd -5.50 4.76 -0.09", "Pd 1.40 2.39 -0.09", "Pd -1.37 -2.40 -0.09", "Pd -4.11 -2.40 -0.09", "Pd 0.03 4.76 -0.09"]}, "run_times": ["the RPA on PBEsol's orbitals, in the DFT code, 2 runs (64 to 69 atoms): 200 to 206 s each on one H200.", "the RPA on PBEsol's orbitals, for the free adsorbate, in the DFT code (5 atoms): 23 s on one H100."]}